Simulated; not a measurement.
{"step": "RuF* → Ru* + F*", "covered_by": "Ru*, 14 in the cell, or 14.4 a nm²", "face": "CsCl-type RuSi(110)", "about": "Part of a network of reactions for the thermal atomic layer deposition of RuSi on itself. The slab was cut from the crystal at rev-vdW-DF2's lattice (a = 2.931 Å), and is 6.3 Å thick, with its lowest 50% of atoms held and Ru and Si outermost. In rev-vdW-DF2 it had the lowest surface energy of 8 endings of 5 low-index faces that aren't polar, each in its smallest cell, at chemical potentials midway between those of the film's equilibria with its two neighbouring solids. In rev-vdW-DF2's tests of this slab with Cl, CO and an adatom, a finer k-mesh than the energies' moved an energy of adsorption by up to 0.03 eV (1.5%), a wider cell (where the site was the same) by 0.02 eV (1.1%), and more held layers by 0.04 eV (2.2%), where the percentages are of those energies' mean size. The film is taken to be this form of the crystal, though it may grow in another, or be amorphous.", "method": "Plane-wave PAW DFT in our DFT code. rev-vdW-DF2 made the structures and vibrations, from starts that learned potentials proposed, and r²SCAN+rVV10, optB88-vdW and RPBE are single points on those structures. optB88-vdW is close kin to rev-vdW-DF2, so their agreement shows little. RPBE has no dispersion, so it binds large fragments too weakly, to the slab and to each other. A star marks what is adsorbed. Energies are electronic, with no zero-point energy unless they say so. PET-MAD ran with D3 dispersion. The slab is Ru32Si32, with its lowest 32 atoms held, in a cell of 0.97 nm² by 25 Å, with a dipole correction. Its k-mesh is 2×2 shifted for structures and 3×3 for energies, which are extrapolated from a Gaussian smearing of 0.2 eV. Each energy had a search for lower electronic states. rev-vdW-DF2's also tested for a magnet, and the other methods have spin only where it found one. But r²SCAN+rVV10, which favours magnets, was tried with spin on this layer in any case. In a bond or a structure the slab's atoms are marked (s) and the layer's (l), and z is from the slab's highest atom under the layer alone. Atoms count as bonded within 1.22 times the sum of their covalent radii plus 0.1 Å, and hollows of different stacking aren't told apart. Wavenumbers are with the slab held still, so by the reduced mass the stretch of a bond to one of its atoms is too low, by up to about half where that atom is much the lighter. The layer is held still too, so the stretch of a heavy atom's bond to one of its light atoms can be several times too low. The layer serves as the surface. Its atoms stay near their places in the lowest arrangement found in which all touch the slab, and none of the slab's moves by over about 1.8 Å. Each energy is taken against that layer alone. Whatever the equation names is added to the whole layer. Whether such a layer would form, or last at a process's temperature, isn't tested here. Each reactant and product is at its lowest found, in a cell of its own with the whole layer.", "the_layer_alone_in_rev-vdW-DF2": {"copies_by_their_bonds": {"Ru to 2 Ru and 1 Si": 6, "Ru to 2 Ru and 2 Si": 5, "Ru to 1 Ru and 2 Si": 3}, "contacts_of_bonding_length_between_copies": {"Ru–Ru": 35}}, "search": "The learned potential PET-MAD began 18 scans and 40 guesses with the bonds half made, and refined the lowest. DFT tried 2 of its lowest paths, and a lower one may exist. Moves between sites are taken to be faster than the step.", "known_errors": ["Against 15 barriers of small molecules on Ru, Rh, Ir and NiAl, derived from measurements (three are those of functionals that match molecular beams, one of them RPBE), the mean absolute error was 0.41 eV (46% of the mean size) in rev-vdW-DF2, 0.50 (55%) in r²SCAN+rVV10, 0.35 (39%) in optB88-vdW and 0.16 (18%) in RPBE. On average rev-vdW-DF2 put the 7 from the gas 0.56 eV (77%) too low, the 5 splittings on the surface 0.29 eV (31%) too low and the 3 recombinations 0.28 eV (22%) too high. In rev-vdW-DF2, 29 differences between them of over 0.2 eV (0.87 on average) were 58% off, and 86% had the right sign. So rev-vdW-DF2 missed our pass mark (0.2 eV and 25%, with differences under 50% off and 85% right in sign). RPBE met it. Trends between faces are barely tested. No measured case had a halogen, a precursor or a large ligand, or was on Mo or a silicide.", "In all 26 whole reactions that were checked against tabulated enthalpies (of metal halides, carbonyls and RuO₄), all four methods put the way from the gaseous precursor to the film too far uphill, by a mean 1.6 to 1.9 eV a molecule (47% to 57% of the mean size). Their spread doesn't show this error, and how it's shared among the steps is unknown.", "That check is of clean faces. Among spectators only two values were checked, water's binding among O on Ru and CO's barrier to burning among O on Rh (with 0.44 of a layer, against the measured 0.5), and the mean absolute error was 0.18 eV (20% of the mean size) in rev-vdW-DF2, 0.33 (37%) in r²SCAN+rVV10, 0.18 (21%) in optB88-vdW and 0.27 (30%) in RPBE. These are too few for a pass.", "A lower arrangement may exist. A fragment that is no step's reactant has seldom had such a start.", "Of 161 random states and tops on covered faces, a search twice as long from another seed found one lower by over 0.1 eV for 29 (18%), by 1.12 eV at most, and only a higher one for 25. It found one for 1 of the 2 that had none.", "In 14 random cases with no spin in the narrower cells, VASP's r²SCAN+rVV10 gave the saddles' heights over their two ends within 0.008 eV of this program's on average (1.0% of their mean size), and 0.04 eV at worst."], "outcome": "The top is a saddle that was converged on DFT's forces, with a negative curvature along its mode. DFT relaxations from its two sides gave the structures before and after it. Those could stop at 0.05 eV/Å, so either may be a shelf and no true minimum.", "top_above_the_reactants_eV": {"covered": {"rev-vdW-DF2": 0.72, "r²SCAN+rVV10": 0.74, "optB88-vdW": 0.7, "RPBE": 0.97, "range": "0.27 eV, 35% of their mean size (0.04 eV without RPBE)"}, "clean": {"rev-vdW-DF2": 0.77, "r²SCAN+rVV10": 0.81, "optB88-vdW": 0.7, "RPBE": 0.85}}, "top_above_the_products_eV": {"covered": {"rev-vdW-DF2": 0.85, "r²SCAN+rVV10": 0.97, "optB88-vdW": 0.77, "RPBE": 0.77, "range": "0.20 eV, 24% of their mean size (0.20 eV without RPBE)"}, "clean": {"rev-vdW-DF2": 0.6, "r²SCAN+rVV10": 0.77, "optB88-vdW": 0.68, "RPBE": 0.7}}, "reaction_energy_eV": {"covered": {"rev-vdW-DF2": -0.13, "r²SCAN+rVV10": -0.23, "optB88-vdW": -0.07, "RPBE": 0.2, "range": "0.43 eV, 273% of their mean size (0.16 eV without RPBE)", "signs": "differ, but only by RPBE's"}, "clean": {"rev-vdW-DF2": 0.17, "r²SCAN+rVV10": 0.04, "optB88-vdW": 0.02, "RPBE": 0.15}}, "rise_of_the_top_from_the_clean_face_eV": {"rev-vdW-DF2": -2.03, "r²SCAN+rVV10": -2.1, "optB88-vdW": -1.94, "RPBE": -1.71, "range": "0.39 eV, 20% of their mean size (0.16 eV without RPBE)", "signs": "agree"}, "rates": {"about": "By transition-state theory, at kT/h over the highest in free energy of the top and the two sides, with no tunnelling, diffusion or count of equivalent paths. Where two fragments meet, a constant is per site, and is to be multiplied by both coverages. The adsorbate's atoms vibrate harmonically on a rigid slab, with imaginary modes and those under 50 cm⁻¹ raised to that, which understates the entropy of what is loosely bound. They leave out the layer's own vibrations and the entropy of its arrangements.", "°C": [200, 300, 400], "forward": {"rev-vdW-DF2_zero_point_change_to_the_top_eV": -0.02, "rev-vdW-DF2_prefactor_over_the_top_at_300_°C_per_s": "2.8e+12", "log10_rate_constant_per_s": {"rev-vdW-DF2": [5.0, 6.3, 7.2], "r²SCAN+rVV10": [4.7, 6.1, 7.0], "optB88-vdW": [5.2, 6.5, 7.4], "RPBE": [2.3, 4.1, 5.4], "range": [2.9, 2.4, 2.0], "range_without_RPBE": [0.5, 0.4, 0.4]}}, "backward": {"rev-vdW-DF2_zero_point_change_to_the_top_eV": -0.02, "rev-vdW-DF2_prefactor_over_the_top_at_300_°C_per_s": "5.9e+12", "log10_rate_constant_per_s": {"rev-vdW-DF2": [3.8, 5.4, 6.5], "r²SCAN+rVV10": [2.6, 4.4, 5.6], "optB88-vdW": [4.7, 6.2, 7.2], "RPBE": [4.7, 6.1, 7.1], "range": [2.1, 1.8, 1.6], "range_without_RPBE": [2.1, 1.8, 1.6]}}}, "in_rev-vdW-DF2": {"apart": {"RuF*": "Ru to 5 Ru", "Ru*": "Ru to 7 Ru and 2 Si", "F*": "F to 2 Ru"}, "along_the_path": {"before": {"eV_against_the_top_on_the_structures_mesh": -0.54, "parting_Ru1–F2_Å": 2.04, "bonded": "Ru to 7 Ru; F to 1 Ru"}, "top": {"eV_against_the_top_on_the_structures_mesh": 0.0, "parting_Ru1–F2_Å": 2.6, "bonded": "Ru to 7 Ru; F to 2 Ru"}, "after": {"eV_against_the_top_on_the_structures_mesh": -0.09, "parting_Ru1–F2_Å": 3.32, "bonded": "Ru to 7 Ru; F to 2 Ru"}}, "at_the_top": {"bonds_to_the_slab_Å": {"Ru1–Ru(l)": [2.54, 2.57, 2.58, 2.63, 2.68], "Ru1–Ru(s)": [2.63, 2.96], "F2–Ru(l)": [2.07, 2.33]}, "bader_charge_e": -0.56, "bader_charges_e": {"Ru1": 0.09, "F2": -0.65}, "work_function_eV": {"the_layer_alone": 5.28, "with_it": 5.45}, "wavenumbers_cm-1": "127i 111 148 161 169 377", "structure_Å": "Ru1 0.00 0.00 2.18; F2 2.00 1.13 3.40; Ru(s) -0.66 -0.98 -0.17; Ru(s) 1.04 1.41 -0.20; Ru(l) 2.66 -0.06 1.84; Ru(l) -2.52 0.17 1.68; Ru(l) 1.05 -2.30 1.68; Ru(l) -1.44 -2.09 2.09; Ru(l) -0.83 2.47 1.81; Ru(l) 3.27 2.57 2.07"}}, "notes": ["The equation's Ru* is a further atom on the whole layer, which is often bound more weakly than the layer's own, and its coverage isn't the layer's."], "doubts": ["Some of these results are doubtful; see the notes after them."], "notes_on_the_results": {"doubts": ["RuF* moves distant atoms of the slab or the layer by up to 0.72 Å, so its energy may include a change of the face itself.", "RuF* had the program's warning on its electronic state: changed order, unconfirmed state.", "Ru* moves distant atoms of the slab or the layer by up to 0.65 Å, so its energy may include a change of the face itself.", "Ru* had the program's warning on its electronic state: changed order, unconfirmed state.", "F* moves distant atoms of the slab or the layer by up to 0.66 Å, so its energy may include a change of the face itself.", "F* had the program's warning on its electronic state: changed order.", "The top moves distant atoms of the slab or the layer by up to 0.47 Å, so its energy may include a change of the face itself.", "The top had the program's warning on its electronic state: changed order.", "The layer alone had the program's warning on its electronic state: changed order, unconfirmed state."]}, "run_times": ["a search for a fragment's layers with the learned potential PET-MAD (84 atoms): 1,444 s on 16 vCPUs (AMD EPYC).", "anneals by molecular dynamics, and relaxations with a learned potential, and not DFT (78 atoms): 127 s on one shared H100.", "relaxations with a learned potential, and not DFT (78 atoms): 2 s on one shared H100.", "rev-vdW-DF2 relaxation of a slab in our DFT code, 5 runs (78 atoms): 104 to 224 s each on 16 vCPUs (AMD EPYC, Intel Xeon).", "rev-vdW-DF2 single point on a slab in our DFT code, with a search for lower electronic states, 4 runs (78 to 80 atoms): 30 to 409 s each on 16 vCPUs (AMD EPYC).", "a search for a fragment's poses with the learned potential PET-MAD (80 atoms): 124 s on 16 vCPUs (AMD EPYC).", "a search for a step's saddles with the learned potential PET-MAD (80 atoms): 317 s on 16 vCPUs (AMD EPYC).", "rev-vdW-DF2 search for a saddle and its ends in our DFT code, with the learned potential PET-MAD choosing the steps (80 atoms): 1,375 s on 16 vCPUs (AMD EPYC).", "r²SCAN+rVV10 single point on a slab in our DFT code, with a search for lower electronic states, 4 runs (78 to 80 atoms): 116 to 2,712 s each on 16 vCPUs (AMD EPYC).", "optB88-vdW single point on a slab in our DFT code, with a search for lower electronic states, 2 runs (78 to 80 atoms): 37 to 39 s each on 16 vCPUs (AMD EPYC, Intel Xeon).", "RPBE single point on a slab in our DFT code, with a search for lower electronic states, 2 runs (78 to 80 atoms): 23 to 60 s each on 16 vCPUs (AMD EPYC, Intel Xeon).", "rev-vdW-DF2 force constants of an adsorbate by finite differences in our DFT code (80 atoms): 163 s on 16 vCPUs (AMD EPYC)."]}